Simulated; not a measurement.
{"formula": "Y3MgPd8", "space_group": "R3m", "property": "optical response and colour of a metal", "method": {"name": "r²SCAN", "program": "dft", "known_error": "In our tests on 21 metals, its reflectance near 633 nm missed the measured one by 4 percentage points in the median, but by 19 to 28 in copper, TiN and AuAl₂, and in an earlier test by 38 in VN."}, "notes": ["The spectrum is that of independent particles, without local fields or spin–orbit coupling. The free electrons' damping isn't calculated, but taken as 0.1 eV. The transitions between bands are smeared by 0.1 eV, and their lifetimes, which would smooth peaks and dips, are left out.", "A reflectance is a flat surface's at normal incidence, and the colour is that of its mirror reflection in daylight. They and ε are means over polarisations. The film is free-standing and has that mean ε, and the sunlight is AM1.5G. The sphere is far smaller than the wavelength, and a value for a range is a mean over photon energy. The dip is the lowest clear local minimum from 390 to 750 nm, and its place is only rough.", "The lowest plasmon is taken as the first energy at which ε₁ rises through zero with an ε₂ under 2, or under 5 if that zero is sharp. The strongest peak of energy loss can lie far higher. Over 8 eV ε₁ often grazes zero, so the plasmon can be many eV wide, and another zero could have counted. Its energy hasn't been tested against measurement."], "values": {"unscreened_plasma_energy_of_free_electrons_eV": 3.24, "polarisation_of_plasmon_and_onset": "none, as they are those of the mean ε", "lowest_plasmon_eV": 9.02, "interband_onset_eV": null, "reflectance_percent": {"450 nm": 54, "550 nm": 60, "633 nm": 57, "650 nm": 56}, "permittivity_at_633_nm": {"ε1": -0.67, "ε2": 23}, "dip_in_reflectance": {"wavelength_nm": 740, "reflectance_percent": 54}, "interband_ε2": {"0.5 eV": 87, "0.75 eV": 73, "1 eV": 37, "1.25 eV": 28, "1.5 eV": 20, "2 eV": 23, "3 eV": 11, "5 eV": 6.8}, "plasmonic_quality_−ε1/ε2_at_633_nm": 0.03, "colour_CIELAB": {"L*": 81, "a*": -3, "b*": 4, "C*": 5}, "sunlight_absorbed_by_an_opaque_piece_percent": 39, "daylight_through_a_10_nm_film_percent": 21, "width_of_hyperbolic_range_eV": 0.0, "absorption_of_a_small_sphere_in_water_um2_per_um3": {"400 to 700 nm": 17, "700 to 1350 nm": 5.7}, "mean_interband_ε2_from_800_to_2500_nm": 47}, "structure": {"cell": {"a": 5.367, "c": 26.353}, "sites": [["Y", "3a", 0, 0, 0], ["Y", "3a", 0, 0, 0.1285], ["Y", "3a", 0, 0, 0.5137], ["Mg", "3a", 0, 0, 0.6361], ["Pd", "3a", 0, 0, 0.318], ["Pd", "3a", 0, 0, 0.8181], ["Pd", "9b", 0.1667, 0.8333, 0.4016], ["Pd", "9b", 0.1677, 0.8323, 0.9015]], "relaxed_in": "r²SCAN", "starting_structure": "a guess, made by putting other elements into a known structure and scaling its cell"}, "ground_state": {"method": "r²SCAN", "program": "dft", "energy_above_hull_meV_per_atom": 112, "magnetic_order": "none"}, "notes_on_the_results": {"notes": ["The free electrons' plasma energy is 3.24 eV (3.3 across c and 3.2 along c). The mean ε₁ first rises through zero at 0.46 eV, but with an ε₂ of 97 that is too damped to count as a plasmon. The lowest zero that is sharp, or has little loss, is the plasmon at 9.02 eV.", "The mean ε₂ of the transitions between bands is already over 1 at 0.3 eV, the lowest energy that is looked at, so no onset is given. A clear window, in which it stays under 1 just above the plasmon, is looked for only where the plasmon lies under 5 eV.", "At 633 nm, depending on the polarisation, it reflects 57% across c and 55% along c, a contrast of 2 points.", "The absorption of a small sphere of it in water has no strong, clear peak between 0.5 and 5 eV, but rises to 71 μm² per μm³ by 5 eV. The sphere's plasmon needs ε₁ near −3.5 and a small ε₂.", "From 0.37 eV to 0.61 eV, ε₁ is negative for one polarisation and positive for another, and that is the widest of several such stretches. But to count as hyperbolic it has to be larger in size than ε₂ in both, and no such range is 0.05 eV wide. Within that stretch it comes nearest at 0.43 eV, where ε is −9.0 + 98i across c and 10 + 103i along c."]}, "run_times": {"this_property": ["r²SCAN single point with independent-particle optics (12 atoms, 256 k-points, 216 bands, k·p interpolation between the k-points): 4.9 min on 4 vCPUs (Intel Xeon)."]}}